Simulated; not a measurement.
{"formula": "C15H10Cl2O2", "space_group": "P-1", "property": "spin–orbit splittings at the band edges", "method": {"name": "r²SCAN with spin–orbit coupling", "program": "dft", "known_error": "In our tests on 11 semiconductors with no atom heavier than tellurium, r²SCAN's split-off energies were typically 5% under the measured ones (in Carrier and Wei, arXiv:cond-mat/0403409), while its gaps are usually too narrow, and its spin splittings have had only one test against measurement (Sakano et al., arXiv:1205.3005)."}, "notes": ["The bands, and so the gap, were made self-consistent with spin–orbit coupling, with no atom moved.", "The crystal has an inversion, which with time reversal keeps every level twofold, so no band's spins are split.", "Coordinates of k are in the reciprocal axes of the conventional cell."], "caution": "The crystal's structure or ground state is in some doubt; see the notes after the results.", "values": {"r²SCAN_gap_without_the_coupling_eV": 1.85, "r²SCAN_gap_with_the_coupling_eV": 1.85, "valence_top_at": "Γ", "conduction_bottom_at": "zone-boundary point k = (−0.5, 0.5, 0.5)", "valence_spin_splitting_meV": 0, "valence_spin_splitting_coefficient_α_eV_Å": 0, "conduction_spin_splitting_meV": 0, "conduction_spin_splitting_coefficient_α_eV_Å": 0}, "structure": {"cell": {"a": 6.958, "b": 7.771, "c": 12.654, "alpha": 93.29, "beta": 103.4, "gamma": 109.25}, "sites": [["C", "2i", 0.1797, 0.2419, 0.2352], ["C", "2i", 0.1921, 0.0851, 0.2793], ["C", "2i", 0.2083, 0.2661, 0.1317], ["C", "2i", 0.2371, 0.953, 0.2197], ["C", "2i", 0.2481, 0.1326, 0.0703], ["C", "2i", 0.2624, 0.9762, 0.1157], ["C", "2i", 0.2656, 0.7551, 0.6932], ["C", "2i", 0.2699, 0.6306, 0.7684], ["C", "2i", 0.2759, 0.1478, 0.9578], ["C", "2i", 0.2794, 0.3144, 0.9105], ["C", "2i", 0.2782, 0.7132, 0.5876], ["C", "2i", 0.2876, 0.4599, 0.7364], ["C", "2i", 0.2911, 0.3202, 0.8052], ["C", "2i", 0.2967, 0.5464, 0.5547], ["C", "2i", 0.3011, 0.4231, 0.6286], ["H", "2i", 0.1451, 0.3432, 0.2824], ["H", "2i", 0.1965, 0.3894, 0.0996], ["H", "2i", 0.2534, 0.8854, 0.7195], ["H", "2i", 0.2614, 0.7963, 0.8849], ["H", "2i", 0.269, 0.429, 0.9579], ["H", "2i", 0.2739, 0.8113, 0.5304], ["H", "2i", 0.2975, 0.8738, 0.07], ["H", "2i", 0.3024, 0.1976, 0.765], ["H", "2i", 0.307, 0.5136, 0.4723], ["H", "2i", 0.3155, 0.2927, 0.6046], ["O", "2i", 0.2565, 0.6681, 0.8707], ["O", "2i", 0.2938, 0.0166, 0.9052], ["Cl", "2i", 0.1515, 0.0567, 0.4072], ["Cl", "2i", 0.2655, 0.762, 0.2751]], "relaxed_in": "r²SCAN+rVV10", "starting_structure": "a measured one from the Crystallography Open Database"}, "ground_state": {"method": "r²SCAN+rVV10", "program": "dft", "energy_above_hull_meV_per_atom": 241, "magnetic_order": "none"}, "notes_on_the_results": {"notes": ["Without the coupling, neither edge is a threefold level that lies clear of the other bands, so no split-off energy is given.", "The remaining notes are on the crystal's structure and ground state.", "Its volume ends 7% smaller than in the measured structure from which it began. The calculation leaves out thermal and zero-point expansion.", "In our tests on crystals of molecules, so narrow a gap in r²SCAN+rVV10 was typically 25 to 40% narrower than HSE06's, which may itself be too narrow."]}, "run_times": {"this_property": ["r²SCAN single point, 2 runs (58 atoms): 7 s (18 k-points) and 25 s (80 k-points) on 16 vCPUs (AMD EPYC).", "r²SCAN single point with band energies, 3 runs (58 atoms, 18 k-points): from 17 s (bands at 15 k-points) to 41 s (bands at 95 k-points) on 16 vCPUs (Intel Xeon), summing to 84 s.", "r²SCAN+SOC single point with band energies (58 atoms, 18 k-points, with a search for the band edges over many further k-points): 32 s on 16 vCPUs (Intel Xeon).", "Together these used 39 vCPU-minutes."]}}